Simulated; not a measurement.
{"formula": "Mg6ZnIn5", "space_group": "P2/m", "property": "Bader charges", "method": {"name": "r²SCAN, with Bader's analysis of the density", "program": "our DFT code", "known_error": "In our tests on over 100 crystals, our DFT code's and VASP's mean charges of an element differed by 0.01 e in the median, and by about 0.3 e at most, in perchlorates, where our DFT code's match a calculation with all the electrons."}, "notes": ["Sites are numbered by element in the order of the structure's list, and are given only where an element's atoms differ by 0.05 e or more.", "A Bader charge is not an oxidation state: in a salt it's usually smaller, and in an alloy it also counts how the atoms share the space.", "Our own script averages the atoms' charges, and gives any maximum of the density on a bond between two like atoms of a non-metal or metalloid to those atoms.", "Electrons between the atoms, as in an electride, count as an atom's unless the density has a maximum there."], "values": {"mean_charges_e": {"Mg": 1.44, "Zn": -1.15, "In": -1.49}, "charges_of_unlike_sites_e": {"In1": -1.62, "In2": -1.56, "In3": -1.36}, "mean_basin_volumes_Å3": {"Mg": 8.0, "Zn": 29.0, "In": 37.1}}, "structure": {"cell": {"a": 5.372, "b": 6.355, "c": 7.682, "beta": 92.36}, "sites": [["Mg", "2i", 0, 0.2445, 0], ["Mg", "4o", 0.3377, 0.2456, 0.6747], ["Zn", "1d", 0.5, 0, 0], ["In", "1e", 0.5, 0.5, 0], ["In", "2m", 0.1703, 0, 0.3289], ["In", "2n", 0.1668, 0.5, 0.3374]], "relaxed_in": "r²SCAN", "starting_structure": "a calculated one from the Alexandria database"}, "ground_state": {"method": "r²SCAN", "program": "our DFT code", "energy_above_hull_meV_per_atom": 27, "magnetic_order": "none"}, "run_times": {"this_property": ["Our DFT code, r²SCAN single point with Bader charges (12 atoms, 336 k-points): 15 s on 16 vCPUs (AMD EPYC)."]}}